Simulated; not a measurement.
{"formula": "Ag2Mg3Br8", "space_group": "C2/m", "property": "refractive index and optical absorption", "method": {"name": "r²SCAN+rVV10 by independent particles, moved to HSE06's gap, without excitons, local fields, phonons or spin–orbit coupling", "program": "dft", "known_error": "In our tests on 54 crystals with direct gaps over 1.2 eV, it missed the refractive index measured below the gap by 3% on average, while Abbe numbers were about a quarter too high, and absorption near the edge was often only half the measured."}, "notes": ["The onsets rest on HSE06's gap, which is too narrow in such halides, and leave out excitons, which lower a real edge and so take back part of that error. In our tests on five, that gap lay from 1.5 eV under the measured edge of absorption to 0.3 above it.", "The remaining notes are on the crystal's structure and ground state.", "r²SCAN+rVV10 puts Cu's and Ag's filled d levels too high, so such a compound's gap is typically 1 to 2 eV too narrow, and can close."], "caution": "The crystal's structure or ground state is in some doubt; see the notes after the results.", "values": {"refractive_index_at_long_wavelengths": 1.91, "electronic_permittivity": 3.64, "refractive_index_at_589_nm": 1.95, "refractive_index_at_589_nm_by_polarisation": {"nearly perpendicular to the bc plane": 1.91, "at 5° from c": 1.97, "along b": 1.98}, "birefringence_at_long_wavelengths": 0.053, "birefringence_at_589_nm": 0.06, "abbe_number": 30, "onset_of_direct_absorption_at_1_per_μm_eV": 4.26, "onset_above_band_gap_eV": 0.08, "onset_of_direct_absorption_at_10_per_μm_eV": 4.99, "direct_absorption_at_589_nm_per_μm": 0, "efficiency_of_an_ideal_solar_cell_0.5_μm_thick_by_direct_absorption_percent": 0.0}, "structure": {"cell": {"a": 13.335, "b": 8.026, "c": 6.921, "beta": 111.43}, "sites": [["Ag", "4i", 0.3795, 0, 0.9239], ["Mg", "2a", 0, 0, 0], ["Mg", "4h", 0, 0.2499, 0.5], ["Br", "4i", 0.1221, 0, 0.7544], ["Br", "4i", 0.3729, 0, 0.2942], ["Br", "8j", 0.1186, 0.2222, 0.2682]], "relaxed_in": "r²SCAN+rVV10", "starting_structure": "a calculated one from the Alexandria database"}, "ground_state": {"method": "r²SCAN+rVV10", "program": "dft", "energy_above_hull_meV_per_atom": 35, "magnetic_order": "none"}, "notes_on_the_results": {"notes": ["Every transition is moved up by 0.75 eV, which makes the least direct gap 4.20 eV, as in HSE06. That is also its band gap, to within 0.02 eV.", "The transition across r²SCAN+rVV10's least direct gap, at Γ, is allowed: its Kane energy 2|p|²/m is 2.58 eV, as a mean over polarisations.", "Some polarisation reaches 1 per μm at 4.20 eV, and at 4.68 eV all of them do, a spread of 0.47 eV. The first polarisation lies along b and the last nearly perpendicular to the bc plane, 90° apart.", "Up to 11 eV, the mean ε₂, smoothed by 0.1 eV, has peaks of 1.5 at 5.7 eV and 6.0 at 9.0 eV.", "The remaining notes are on the crystal's structure and ground state.", "The crystal's strongest bonds, judged by their lengths, formed layers before its relaxation, and now form a three-dimensional network."]}, "run_times": {"this_property": ["HSE06 single point with band energies (13 atoms, 3×3×3 k-mesh, bands at 6 k-points): 31 s on 16 vCPUs (Intel Xeon).", "r²SCAN+rVV10 single point with independent-particle optics (13 atoms, 60 k-points, 125 bands, k·p interpolation between the k-points): 76 s on 4 vCPUs (Intel Xeon).", "r²SCAN+rVV10 single point with independent-particle optics (13 atoms, 60 k-points, 1 k-point for the optics, 28 empty bands): 35 s on 4 vCPUs (Intel Xeon).", "Together these used 16 vCPU-minutes."]}}